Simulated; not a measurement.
{"formula": "LaIrO3", "space_group": "Pnma", "property": "band gap", "method": {"name": "HSE06, without phonons or spin–orbit coupling, but for the values that name the coupling", "program": "dft", "known_error": "We have no test on such crystals, and in our tests on nine compounds of Pd, Pt or Ir without moments, none an oxide, fluoride or chloride, HSE06 missed the measured gap by 0.3 eV on average, either way."}, "notes": ["In our tests on eight semiconductors of Ru or Ir, HSE06's gaps were 0.3 eV wider than measured on average, and r²SCAN's were the nearer in six.", "The change that spin–orbit coupling makes to the gap is from HSE06 made self-consistent with it."], "structure": {"cell": {"a": 5.897, "b": 7.928, "c": 5.446}, "sites": [["La", "4c", 0.0715, 0.25, 0.4775], ["Ir", "4a", 0, 0, 0], ["O", "4c", 0.4703, 0.25, 0.6044], ["O", "8d", 0.1978, 0.5509, 0.6866]], "relaxed_in": "r²SCAN", "starting_structure": "a calculated one from the Alexandria database"}, "values": {"band_gap_eV": 2.3, "gap_type": "direct", "valence_top_at": "Γ", "conduction_bottom_at": "Γ", "least_direct_gap_eV": 2.3, "band_gap_with_spin_orbit_eV": 2.16, "least_direct_gap_with_spin_orbit_eV": 2.16}, "ground_state": {"method": "r²SCAN", "program": "dft", "energy_above_hull_meV_per_atom": 75, "band_gap_eV": 1.1, "band_gap_with_spin_orbit_eV": 1.02, "magnetic_order": "none"}, "run_times": {"this_property": ["HSE06 single point with band energies (20 atoms, 64 k-points, bands at 1 k-point): 78 s on 16 vCPUs (Intel Xeon).", "HSE06 single point (20 atoms, 3×3×3 k-mesh): 15 s on 16 vCPUs (Intel Xeon).", "HSE06+SOC single point (20 atoms, 3×3×3 k-mesh): 2.4 min on 16 vCPUs (Intel Xeon).", "Together these used 63 vCPU-minutes."]}}